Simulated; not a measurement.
{"formula": "La2CuSiN", "space_group": "P2_1/m", "property": "electric field gradients and quadrupole couplings", "method": {"name": "r²SCAN", "program": "dft", "known_error": "In our tests on 74 crystals, 83 quadrupole couplings of various elements lay typically 10% from the measured ones, and within 25% four times in five, though small ones can be far off."}, "notes": ["The gradients are for atoms at rest. Vzz is the tensor's principal value of largest size. A coupling is the size of eQVzz/h, for the isotope's tabulated quadrupole moment Q (Stone, IAEA, INDC(NDS)-0833, 2021). A site's number counts its element's sites in the structure's order."], "caution": "Some of these results are doubtful; see the notes after them.", "values": {"sites": {"La1": {"Vzz_1e21_V_per_m2": 8.25, "asymmetry": 0.29, "isotope": "139La", "quadrupole_coupling_size_MHz": 41.1, "highest_NQR_line_MHz": 8.73}, "La2": {"Vzz_1e21_V_per_m2": -5.17, "asymmetry": 0.11, "isotope": "139La", "quadrupole_coupling_size_MHz": 25.8, "highest_NQR_line_MHz": 5.51}, "Cu": {"Vzz_1e21_V_per_m2": 10.2, "asymmetry": 0.49, "Vzz_axis": "along c", "isotope": "63Cu", "quadrupole_coupling_size_MHz": 54.3, "highest_NQR_line_MHz": 28.2}, "Si": {"Vzz_1e21_V_per_m2": -1.7, "asymmetry": 0.93}, "N": {"Vzz_1e21_V_per_m2": 0.67, "asymmetry": 0.24, "isotope": "14N", "quadrupole_coupling_size_MHz": 0.333, "highest_NQR_line_MHz": 0.27}}}, "structure": {"cell": {"a": 6.679, "b": 3.973, "c": 8.342, "beta": 107.62}, "sites": [["La", "2e", 0.2015, 0.25, 0.3873], ["La", "2e", 0.2152, 0.25, 0.962], ["Cu", "2e", 0.536, 0.25, 0.7515], ["Si", "2e", 0.669, 0.25, 0.302], ["N", "2e", 0.8449, 0.25, 0.835]], "relaxed_in": "r²SCAN", "starting_structure": "a calculated one from the Alexandria database"}, "ground_state": {"method": "r²SCAN", "program": "dft", "energy_above_hull_meV_per_atom": 92, "magnetic_order": "none"}, "notes_on_the_results": {"notes": ["By Löwdin's projections, Cu's d orbitals hold 9.64 electrons, and dxy + dx²−y² − (dxz + dyz)/2 − dz² is −0.07, with z along the axis of Vzz. These counts move charge from anions to cations, so they compare only between sites with like neighbours, and to about 0.03 electron. A positive imbalance makes Vzz more positive, but uneven p orbitals, which aren't counted, often outweigh it.", "At La1, La2, Si and N, a coarser mesh of k-points may change the gradient by up to a quarter, or by 0.04 × 10²¹ V/m² where it is small.", "Where the asymmetry is near 1, Vzz's sign and axis say little."]}, "run_times": {"this_property": ["r²SCAN single point with electric field gradients, 2 runs (10 atoms): 13 s (880 k-points) and 41 s (1,890 k-points) on 16 vCPUs.", "r²SCAN single point (10 atoms, 420 k-points): 11 s on 16 vCPUs (AMD EPYC).", "Together these used 17 vCPU-minutes."]}}